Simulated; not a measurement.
{"formula": "W2OF8", "space_group": "P1", "property": "lattice thermal conductivity", "of": {"temperature_K": 600}, "method": {"name": "the phonons' Boltzmann equation with three-phonon, four-phonon and isotope scattering but none by spins, and wave-like tunnelling between branches, on forces from r²SCAN+U+rVV10", "program": "The DFT code, phono3py 4.13 and FourPhonon 1.3, with our own scripts for the force constants", "known_error": "In our tests near 300 K, some in PBEsol, crystals that were too anharmonic for this method or had imaginary modes came out at 0.3 to 4 times the measured value."}, "notes": ["The crystal is taken as perfectly ordered, and any mixing of its elements on one kind of site, as in a solid solution, would usually lower the conductivity, and greatly if their masses differ widely.", "The forces are those of the antiferromagnetic state that was calculated, at 0 K. Heat that the spins carry is left out, and so is their scattering of phonons. That scattering would lower the lattice's part, above all where the spins are disordered. In our test at 300 K, MnF₂, MnO and MnTe, and NiO and Fe₂O₃ with a U, came out at 0.7 to 1.4 times their measured conductivities, but Cr₂O₃ at 3.4 times.", "An element's sites are numbered in the order in which the structure lists them.", "Wavevectors q are in the reciprocal axes of the conventional cell.", "The values leave out spin–orbit coupling.", "The remaining notes are on the crystal's structure and ground state.", "The magnetic orders were compared without spin–orbit coupling, which is strong on W, and can change which is lowest.", "r²SCAN+U+rVV10 can choose the wrong magnetic order, or give one to a crystal that really has none.", "A U can give moments to a compound with one d electron that really has none, as it does the metal SrVO₃, and VO₂, whose ions really pair.", "With a U, an order of the d orbitals can distort a crystal far more than it really does."], "caution": "Some of these results are doubtful; see the notes after them.", "structure": {"cell": {"a": 4.843, "b": 4.854, "c": 6.525, "alpha": 85.09, "beta": 75.59, "gamma": 78.18}, "sites": [["W", "1a", 0, 0, 0], ["W", "1a", 0.113, 0.2393, 0.4952], ["O", "1a", 0.0647, 0.1158, 0.246], ["F", "1a", 0.1458, 0.3239, 0.7977], ["F", "1a", 0.2619, 0.5498, 0.3574], ["F", "1a", 0.3735, 0.8125, 0.9046], ["F", "1a", 0.4723, 0.0183, 0.4853], ["F", "1a", 0.6403, 0.2225, 0.0102], ["F", "1a", 0.7435, 0.4374, 0.5867], ["F", "1a", 0.8294, 0.7021, 0.1372], ["F", "1a", 0.9657, 0.9174, 0.6973]], "relaxed_in": "r²SCAN+U+rVV10 (U = 3 eV on W)", "starting_structure": "a calculated one from the Alexandria database"}, "values": {"conductivity_W_per_m_K": null}, "ground_state": {"method": "r²SCAN+U+rVV10", "program": "dft", "energy_above_hull_meV_per_atom": 36, "magnetic_order": "antiferromagnetic"}, "notes_on_the_results": {"notes": ["The conductivity isn't settled, since at 600 K the calculated widths of its phonons are on average 21.1% of their frequencies, counting none as over 100%, and we trust this perturbation theory only up to 8%. Without four-phonon scattering, whose calculated rates are unsure once they are so high, the mean width would be 9.2%. The fitted force constants give no imaginary phonon.", "Much of the heat would pass by tunnelling between modes, which this method overestimates in a crystal of weakly bound layers, chains or molecules. The solution itself came to 0.80 W/(m K), as a mean over directions. That and the figures below may be far off, and count as no values. In our tests, crystals that were too anharmonic mostly came out at 0.4 to 0.9 times their measured conductivities, but CuI at 4 times. The force constants were fitted to the forces in 140 randomly displaced supercells, with Born charges found by perturbation theory with PBEsol+U, on the crystal as relaxed in that, with a U of 6.2 eV on W.", "By direction, the solution came to 0.69 W/(m K) along a, 0.60 along b and 1.13 along c, and its principal values are 0.58, 0.68 and 1.13. The lowest lies 23° from b. The lowest isn't settled, since much of it is tunnelling between modes, which this method overestimates across weakly bound layers or chains. The middle principal value, 0.68, may be too high, since 71% of it is tunnelling between modes, which this method overestimates across weakly bound chains or molecules.", "The heat capacity is 2.93 MJ/(m³ K). In displacements as large as classical thermal motion's, the cubic forces are 26% of the harmonic ones. The strongest bonds set that figure, which says little of a loosely held atom. Over all the modes, most of which carry little heat, the phonons' widths are on average 21.1% of their frequencies, and would be 9.2% without four-phonon scattering. Four-phonon collisions make 39% of the scattering of those that carry the heat.", "Half of the heat is carried by phonons below 40 cm⁻¹, and nine tenths below 705, in a spectrum that reaches 924 and whose widest gap runs from 486 to 627. Half is carried by free paths of over 1.8 nm, in modes that hold 1.5% of the heat capacity. Half is carried by phonons that are faster than 1.7 km/s, and half by those that live longer than 1.1 ps. These medians follow whichever modes still carry the heat, so more scattering can raise them.", "By frequency, in steps of 100 cm⁻¹ from zero, the shares of the heat are 68, 6, 3, 3, 7, 0, 2, 3 and 6%, with 1% above 900. By branch, counted from the lowest at each wavevector, the first 6 carry 15, 23, 27, 2, 1 and 1%, and the other 27 together 31%.", "These are the 8 modes with the largest shares of the heat on this mesh of 847 wavevectors, each with its number of equivalent wavevectors, its frequency, speed and lifetime, and their joint share: branch 3 at q = (0, 0, 1/7), ×2, 32 cm⁻¹, 3.8 km/s, 4.7 ps, 2.9%; branch 3 at q = (1/11, 0, 1/7), ×2, 33 cm⁻¹, 3.7 km/s, 3.2 ps, 1.8%; branch 3 at q = (0, 1/11, −1/7), ×2, 34 cm⁻¹, 3.4 km/s, 4.0 ps, 1.5%; branch 3 at q = (1/11, 1/11, 1/7), ×2, 35 cm⁻¹, 3.8 km/s, 2.7 ps, 1.4%; branch 3 at q = (0, 1/11, 1/7), ×2, 35 cm⁻¹, 3.7 km/s, 2.9 ps, 1.4%; branch 3 at q = (0, 1/11, 0), ×2, 16 cm⁻¹, 2.5 km/s, 6.2 ps, 1.3%; branch 2 at q = (0, 0, 1/7), ×2, 13 cm⁻¹, 1.9 km/s, 7.9 ps, 1.2%; branch 2 at q = (0, 1/11, 0), ×2, 9 cm⁻¹, 1.6 km/s, 12 ps, 1.1%. The modes nearest Γ also stand for the longer waves that the mesh misses, so their shares, and those of the lowest frequencies, depend on the mesh. The four-phonon rates are sampled at random, so the lifetime and share of a mode that is scattered mostly that way can be far off.", "It would be 46% higher without four-phonon scattering, the same with one isotope of each element, and the same by relaxation times, which treat every collision as resisting the flow. Tunnelling between modes gives 60% of it, or 0.48 W/(m K), which is left out of the shares of the heat above. Our own correction for the longest sound waves, which phono3py's mesh samples poorly, gives 4% of the conductivity. In grains of 100 nm, whose walls scatter every phonon, it is 0.78 W/(m K), or 98% as much. That includes 0.48 W/(m K) of tunnelling, which was calculated again with the walls' scattering added to the modes' widths. Of the heat in those grains, tunnelling aside, half is carried below 41 cm⁻¹ and nine tenths below 708, and the lowest three branches carry 64%. Tunnelling isn't calculated again for the mean values without four-phonon scattering and with one isotope of each element, but is held at 0.48 W/(m K).", "By the fitted force constants, the lowest optical mode at Γ is 77 cm⁻¹, with 67% of its kinetic energy on W (34% on W2 and 33% on W1) and 33% on F; and the lowest mode of the waves that double the cell, at q = (0, 1/2, 0), is 24 cm⁻¹, moving the atoms mostly along a, with 70% of its kinetic energy on W (37% on W2 and 33% on W1) and 24% on F. Under 40 cm⁻¹ the fit can be off by tens of cm⁻¹, and can hide a weak instability. A mode can be low because its atoms are heavy, so these shares needn't show which atom is held most loosely.", "At 600 K its phonons are strongly damped. Heat then also shifts their frequencies, which is left out, and can change the value by a third or more. The widths and the four-phonon share may be too high, and the conductivity too low, since the crystal has stiff bonds, with phonons up to 924 cm⁻¹, and where such bonds swing, as in a molecular ion, this method can overstate four-phonon scattering.", "A separate calculation of its harmonic spectrum, by frozen waves, found no imaginary mode at its own wavevectors.", "The remaining notes are on the crystal's structure and ground state.", "The crystal's relaxation began in space group Cm with 11 atoms in the primitive cell, and didn't keep that symmetry.", "A U works against bonds between atoms of Mo or W, and favours moments in their place. In this crystal, atoms of Mo or W have moments, and their polyhedra share edges or faces. Not all such neighbours really bond. But if these do, their moments, their couplings and the gap may be false, and a form with shorter bonds may be more stable. An oxide may also seem much more stable than it is: of 36 with such moments, the U lowered the energy above the hull in 28, and by over 100 meV per atom in 11.", "The gap in r²SCAN+U+rVV10 may be too narrow, but a U on Mo or W can also open a gap in a crystal that is really a metal."]}, "run_times": {"this_property": ["Drawing of randomly displaced supercells: 5 s on 4 vCPUs (AMD EPYC).", "r²SCAN+U+rVV10 single point, 146 runs (spin-polarised): from 26 s (66 atoms, 6 k-points) to 6.1 min (110 atoms, 6 k-points) on 16 vCPUs, summing to 3.7 h.", "PBEsol+U single point, 4 runs (22 atoms, spin-polarised): from 13 s (18 k-points, light settings) to 39 s (36 k-points) on 4 vCPUs (AMD EPYC), summing to 1.7 min.", "PBEsol+U search for the lowest filling of the orbitals, 2 runs (22 atoms, spin-polarised, light settings): 22 s (8 k-points) and 99 s (12 k-points) on 4 vCPUs (AMD EPYC).", "PBEsol+U relaxation, 3 runs (22 atoms, spin-polarised): from 16 s (36 k-points, 2 steps) to 59 s (36 k-points, 18 steps) on 16 vCPUs (AMD EPYC), summing to 1.9 min.", "PBEsol+U single point with band energies, 2 runs (22 atoms, 112 k-points, spin-polarised): 47 s (bands at 111 k-points) and 58 s (bands at 84 k-points) on 16 vCPUs (AMD EPYC).", "PBEsol+U DFPT permittivity and Born charges with their ground state (22 atoms, 45 k-points, further k-points of its own for the field's response, spin-polarised): 2.3 min on 16 vCPUs (AMD EPYC).", "phono3py and FourPhonon, phonon Boltzmann transport with three-phonon scattering and randomly sampled four-phonon processes, after a fit of force constants to given forces (11 atoms, 847 three-phonon q-points): 27 min on 16 vCPUs (AMD EPYC).", "Together these used 68 vCPU-hours."]}}